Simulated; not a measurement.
{"fragment": "BN(C(CH3)(NCH3))(CH3)", "formula": "BC4H9N2", "face": "Ru(10-11)", "about": "Part of a network of reactions for the thermal atomic layer deposition of Ru on itself. The slab was cut from the crystal at rev-vdW-DF2's lattice (a = 2.711, c = 4.276 Å), and is 6.5 Å thick, with its lowest 50% of atoms held. In rev-vdW-DF2 its surface energy is 10% above that of the lowest face that was tried, (0001). In rev-vdW-DF2's tests of this slab with Cl, CO and an adatom, a finer k-mesh than the energies' moved an energy of adsorption by up to 0.02 eV (1.0%), a wider cell (where the site was the same) by 0.008 eV (0.4%), and more held layers by 0.09 eV (4.8%), where the percentages are of those energies' mean size.", "method": "Plane-wave PAW DFT. rev-vdW-DF2 made the structures and vibrations, from starts that learned potentials proposed, and r²SCAN+rVV10, optB88-vdW and RPBE are single points on those structures. optB88-vdW is close kin to rev-vdW-DF2, so their agreement shows little, and RPBE has no dispersion, so it binds large fragments too weakly. A star marks what is adsorbed. Each fragment is alone in its cell on a clean face, where a film that grows is crowded and rough. Energies are electronic, with no zero-point energy unless they say so. The slab is Ru56, with its lowest 28 atoms held, in a cell of 0.93 nm² by 25 Å, with a dipole correction. Its k-mesh is 2×2 shifted for structures and 3×3 for energies, which are extrapolated from a Gaussian smearing of 0.2 eV. Each energy had a search for lower electronic states. rev-vdW-DF2's also tested for a magnet, and the other methods have spin only where it found one. Free molecules and solids were relaxed in rev-vdW-DF2 too, in cells and meshes of their own, and each method has one cutoff for them and the slab. Atoms count as bonded within 1.22 times the sum of their covalent radii plus 0.1 Å, and hollows of different stacking aren't told apart. Wavenumbers are with the slab held still, so by the reduced mass the stretch of a bond to one of its atoms is too low, by up to about half where that atom is much the lighter.", "search": "The learned potential PET-MAD relaxed 112 starts, which were made by docking it at random sites. It then tried 96 changes to the lowest. Another learned potential relaxed 144 more starts. DFT relaxed 5 of the proposed structures.", "known_errors": ["Against 9 binding energies of H, O and small molecules on Ru, Rh and Ir, derived from measurements, the mean absolute error was 0.33 eV (29% of the mean size) in rev-vdW-DF2, 0.49 (43%) in r²SCAN+rVV10, 0.33 (29%) in optB88-vdW and 0.29 (25%) in RPBE. In rev-vdW-DF2, all of them were too strong. RPBE's error is mostly that of NH₃ and two alkanes, which it binds too weakly or not at all. In rev-vdW-DF2, 7 differences between them of over 0.2 eV (0.61 on average) were 25% off, and 100% had the right sign. So rev-vdW-DF2 missed our pass mark (0.2 eV and 25%, with differences under 50% off and 85% right in sign). Trends between faces are barely tested. No measured case had a halogen, a precursor or a large ligand, or was on Mo or a compound.", "A random 75 early fragments were searched again, about three times as hard and from another seed. In rev-vdW-DF2 that found a state over 0.1 eV lower (3% of a mean formation energy) in 6 of them, by at most 0.8 eV. The larger ones among them had had about 50 to 65 starts on PET-MAD, where later ones have 112."], "formation_energy_eV": {"reaction": "BH3(g) + 2 NH3(g) + 4 CH4(g) → BN(C(CH3)(NCH3))(CH3)* + 8 H2(g)", "rev-vdW-DF2": -0.17, "r²SCAN+rVV10": 0.15, "optB88-vdW": -0.09, "RPBE": 2.12, "range": "2.29 eV, 362% of their mean size (0.32 eV without RPBE)", "signs": "differ"}, "in_rev-vdW-DF2": {"bonded": "B to 4 Ru; N to 1 Ru", "bonds_to_the_slab_Å": {"B1–Ru(s)": [2.18, 2.2, 2.23, 2.23], "N12–Ru(s)": [2.09]}, "own_bonds_Å": {"B1–N2": 1.49, "N2–C3": 1.46, "N2–C7": 1.35, "C7–C8": 1.5, "C7–N12": 1.32, "N12–C13": 1.46}, "bader_charge_e": -0.07, "bader_charges_e": {"B1": 0.56, "N2": -1.41, "C3": 0.33, "C7": 1.01, "C8": 0.02, "N12": -1.09, "C13": 0.33}, "work_function_eV": {"clean": 5.2, "with_it": 3.58}, "d_band_centre_of_the_bonded_atoms_when_clean_eV": -1.38, "largest_move_of_a_slab_atom_Å": 0.15, "wavenumbers_cm-1": "37 73 94 98 120 134 168 222 226 248 294 343 399 443 495 571 579 590 772 925 995 1007 1043 1066 1094 1098 1149 1216 1352 1362 1376 1397 1409 1418 1425 1439 1453 1457 1509 2826 2914 2917 2942 2970 2983 3005 3018 3061", "poses_and_their_eV_above_it_on_the_structures_mesh": [["B to 4 Ru; N to 1 Ru", 0.0], ["B to 4 Ru; N to 1 Ru; C to 1 Ru; N to 2 Ru", 0.01], ["B to 4 Ru; N to 1 Ru; C to 1 Ru; N to 2 Ru", 0.05], ["B to 4 Ru; N to 1 Ru; C to 1 Ru; N to 2 Ru", 0.2]], "structure_Å": "B1 0.00 0.00 1.00; N2 -0.03 0.05 2.48; C3 0.87 -0.77 3.29; H4 1.39 -1.46 2.61; H5 1.63 -0.16 3.80; H6 0.32 -1.36 4.04; C7 -0.92 0.90 3.04; C8 -1.01 1.04 4.53; H9 -0.07 0.73 5.01; H10 -1.20 2.09 4.81; H11 -1.82 0.43 4.94; N12 -1.71 1.57 2.21; C13 -2.75 2.41 2.79; H14 -3.56 2.55 2.04; H15 -3.22 1.95 3.67; H16 -2.37 3.42 3.05; Ru(s) 1.26 1.37 -0.25; Ru(s) 1.24 -1.31 -0.25; Ru(s) -1.42 1.41 0.14; Ru(s) -1.45 -1.38 0.01"}, "run_times": ["a search for a fragment's poses with the learned potential PET-MAD (72 atoms): 1,001 s on 16 vCPUs (Intel Xeon).", "relaxations with a learned potential, and not DFT (72 atoms): 21 s on one shared H100.", "rev-vdW-DF2 relaxation of a slab, 6 runs (56 to 72 atoms): 27 to 291 s each on 16 vCPUs (AMD EPYC, Intel Xeon).", "rev-vdW-DF2 single point on a slab, with a search for lower electronic states, 4 runs (56 to 72 atoms): 19 to 480 s each on 16 vCPUs (AMD EPYC, Intel Xeon).", "r²SCAN+rVV10 single point on a slab, with a search for lower electronic states, 2 runs (56 to 72 atoms): 107 to 308 s each on 16 vCPUs (AMD EPYC, Intel Xeon).", "optB88-vdW single point on a slab, with a search for lower electronic states, 2 runs (56 to 72 atoms): 57 to 68 s each on 16 vCPUs (AMD EPYC, Intel Xeon).", "RPBE single point on a slab, with a search for lower electronic states, 2 runs (56 to 72 atoms): 29 to 44 s each on 16 vCPUs (AMD EPYC).", "rev-vdW-DF2 force constants of an adsorbate by finite differences in the DFT code, 3 runs (72 atoms): 321 to 1,460 s each on 16 vCPUs (AMD EPYC, Intel Xeon)."]}